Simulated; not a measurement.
{"title": "H₂O₂ replacing H on (*Si)₂(*SiH)SiH, on Si(100)-(2×1), with one H on each dimer atom", "sort": "exchange of an end group", "process": "chemical etching, by neutral molecules or atoms in a vacuum, with no ions, light or solvent", "equation": "(*Si)₂(*SiH)SiH + H₂O₂(g) → (*Si)₂(*SiH)Si(OH) + H₂O(g)", "notation": "A star marks an atom that is bound to the rest of the solid, a dot a dangling bond, and (g) one molecule or atom in the gas.", "surface": "Si(100)-(2×1), with one H on each dimer atom.", "molecules": ["H₂O₂, hydrogen peroxide"], "series": [{"series": "A molecule breaks one of a surface atom's bonds (the proton's relay: none; the surface: Si(100)-(2×1), with one H on each dimer atom; the site: 1; the bond: to H; the atom's end groups: H; the atom's bonds to the solid: 3)", "what_changes": "the etchant", "here": "H₂O₂"}, {"series": "A molecule breaks one of a surface atom's bonds (the etchant: H₂O₂; the proton's relay: none; the atom's end groups: H; the atom's bonds to the solid: 3; the kind of bond: an end group's)", "what_changes": "the surface and its site", "here": "Si(100)-(2×1), with one H on each dimer atom; site 1; (*Si)₂(*SiH)SiH; bond to H"}], "method": {"slab": "The slab was cut from the bulk crystal, with 7 atomic layers and an H-capped back. The lowest 2 layers and their H are held. For this record DFT relaxed all but the 32 held atoms of the slab's 80 (Si₅₆H₂₄), in a periodic cell of 10.87 by 10.87 Å at 90° (1.18 nm²) that is 25 Å high.", "dft": "Plane-wave PAW DFT, with a cutoff of 540 eV (around which the plane waves fade out), a 2×2 mesh of k-points shifted from Γ by 0.5 and 0.5 of a step, Gaussian smearing of 0.01 eV and a dipole correction. Each gas is one molecule in a box, at the same cutoff. Structures were converged on r²SCAN+rVV10's own forces, to 0.03 eV/Å unless a doubt says otherwise, by our optimiser, in which a learned potential only chooses the next point. Each energy is then a single point with a search for lower electronic states, magnetic ones included. The values in HSE06-D3(BJ), rev-vdW-DF2, RPBE and ωB97M-V are such single points on r²SCAN+rVV10's structures, and not those methods' own minima or saddles. RPBE has no dispersion term, so can put a state that dispersion binds, as it does a large adsorbed molecule, far too high.", "search": "Paths were searched with the potential PET-MAD (PET-MAD-S 1.6, learned from r²SCAN without spin), with D3(BJ) added. From 1 choice of reacting atoms it relaxed 80 poses with the bonds half made, tried to climb from 16 of them to saddles, and drove the bonds from 26 other starts, and found 0 paths. A path, or another reaction altogether, may exist. Beside those counts, a second search from 40 new starts, with another learned potential, offered DFT no further path. Paths that begin after some other reaction were refused. The lowest product was also sought by a second search, from new starts. In a further try DFT led the etchant to the bond along 1 open line, which PET-MAD had helped to choose. On a line, one of the etchant's atoms was held near points 0.2 Å apart while the rest relaxed roughly, and was then let go. Saddles were sought freely from the humps of any line that ended as asked. Of 1 start, none gave the step's new bonds with no other change, and 1 took the etchant to another atom or bond.", "zero_point_terms": "They are harmonic, from the vibrations of 10 atoms at and around the reacting bonds, with all the others held.", "warnings": "The optimiser's points go through the program's interface for dynamics, which can warn of a trajectory's energy whenever the search jumps to an unrelated structure. A real change of electronic state at a given structure shows against its single point, and is then listed as a doubt."}, "known_errors": ["Where 17 saddles from the same search were set against experiments, mostly for small molecules on silicon and metals, r²SCAN+rVV10's energy from the gas was off by 0.38 eV on average (70% of their mean size), and too low in 16. Against seven measured activation energies of eliminations from silanes, halodisilanes and germanes in the gas, r²SCAN+rVV10 with zero-point terms was off by 0.18 eV on average (8%), and missed our mark on the changes between like reactions (0.28 eV off, or about 100% of their mean size). On those molecules ωB97M-V (7%) and CCSD(T) (5%) met our marks. The highest step of one atom's removal didn't predict the measured activation energies of eight whole etches of Si and SiO₂, and missed our mark. Three of those, all by halogens or their atoms, had a stage for which no path to a stable product was found, and the other five were off by 0.8 eV on average (about 80%).", "In a random 44 steps with a whole barrier, a harder search from another seed moved that by a mean 0.04 eV (3%), and lowered no highest saddle by over 0.05 eV, but in two it found only a barrier 0.3 or 0.5 eV (5 or 48%) higher. Of eight with a partial or stray path, it lowered one by 1.05 eV (75% of those barriers' mean). Of 11 with no barrier, it gave a saddle in one. ", "Energies are electronic ones, extrapolated to no smearing, with no zero-point, thermal or entropy terms and no spin–orbit coupling. They hold for this slab and coverage, and the slab's size wasn't varied for this case."], "doubts": ["In this step both of the molecule's halves form new bonds. A step in which one atom is taken and the rest escapes as a radical wasn't searched, and may be easier.", "This is the flat monohydride, whereas a wafer that was last cleaned in HF is rougher and richer in H."], "reacting_bonds": {"mechanism_searched": "The reacting Si atom gains OH, and the H atom from which it parts gains OH.", "where_the_product's_search_began": "directly", "bonds_to_form": ["Si49–O81", "H73–O82"], "bonds_to_break": ["O81–O82", "Si49–H73"]}, "outcome": "No path for this step was found, so the barrier is unknown. The search ended thus: “The search with the potential found no path.” The product is the lowest that a separate search with the potential found, relaxed by DFT.", "values": [{"quantity": "barrier", "definition": "No path was found.", "eV": null}, {"quantity": "reaction energy", "definition": "The energy of the products apart less that of the reactants apart. It's negative where the step releases energy.", "eV": {"r²SCAN+rVV10": -4.23, "HSE06-D3(BJ)": -4.21, "rev-vdW-DF2": -4.02, "RPBE": -3.88, "ωB97M-V": -4.26}, "agreement": "The slab's 4 methods with dispersion agree on the sign, and span 0.24 eV, or 6% of r²SCAN+rVV10's value. RPBE, without dispersion, has the same sign as r²SCAN+rVV10.", "zero_point_term_to_add_eV": {"r²SCAN+rVV10": 0.02}}], "states": {"about": "All of these are r²SCAN+rVV10's, unless a key names another method. An atom's number is its place in the cell, and a bonded neighbour is any atom within about 1.3 times the sum of the covalent radii, which at a saddle can be a mere contact. Stiff vibrations are the harmonic ones above 1300 cm⁻¹, of the atoms around the reacting bonds alone. Bader's charges are left out where their basins were doubtful, and on a slab with covalent bonds between like atoms, where their signs can mislead. Löwdin's are on another scale, and are too positive by the electrons that their orbitals miss, as their mean shows. A slab's gap and edges are those of the whole thin slab at its k-points, surface states and underside included, so they aren't the material's own. Those points omit Γ, so they can overstate even the slab's gap, and serve only to compare states. Where a molecule has no bound empty level, its LUMO is a state of its box. The dipole is the whole cell's, and is positive where its positive end is on top.", "in_order": [{"state": "the surface before the step", "is": "a minimum", "lengths_Å": {"Si49–H73": 1.49}, "stiff_vibrations_per_cm": [2154, 2161], "bonded_neighbours_Å": {"Si49": "H73 1.49, Si41 2.36, Si48 2.36, Si52 2.41", "H73": "Si49 1.49"}, "loewdin_charges_e": {"Si49": 0.15, "H73": -0.04, "mean of all atoms": 0.04}, "gap_eV": {"r²SCAN+rVV10": 1.69, "HSE06-D3(BJ)": 2.12}, "band_edges_from_the_vacuum_eV": {"r²SCAN+rVV10": {"highest_filled": -5.24, "lowest_empty": -3.56}, "HSE06-D3(BJ)": {"highest_filled": -5.49, "lowest_empty": -3.37}}, "dipole_e_Å": 0.04}, {"state": "the arriving gas", "is": "a molecule of H₂O₂", "lengths_Å": {"O81–O82": 1.45}, "stiff_vibrations_per_cm": [1335, 1441, 3755, 3759], "bonded_neighbours_Å": {"O81": "H83 0.97, O82 1.45", "O82": "H84 0.97, O81 1.45"}, "loewdin_charges_e": {"O81": -0.36, "O82": -0.36, "mean of all atoms": 0.04}, "homo_lumo_gap_eV": {"r²SCAN+rVV10": 5.96, "HSE06-D3(BJ)": 7.36}}, {"state": "the surface after the step", "is": "a minimum", "lengths_Å": {"Si49–O81": 1.66}, "stiff_vibrations_per_cm": [2146, 3844], "bonded_neighbours_Å": {"Si49": "O81 1.66, Si41 2.35, Si48 2.36, Si52 2.42", "O81": "H83 0.96, Si49 1.66"}, "loewdin_charges_e": {"Si49": 0.63, "O81": -0.74, "mean of all atoms": 0.04}, "gap_eV": {"r²SCAN+rVV10": 1.65, "HSE06-D3(BJ)": 2.09}, "band_edges_from_the_vacuum_eV": {"r²SCAN+rVV10": {"highest_filled": -5.12, "lowest_empty": -3.47}, "HSE06-D3(BJ)": {"highest_filled": -5.38, "lowest_empty": -3.29}}, "dipole_e_Å": 0.11}, {"state": "the leaving gas", "is": "a molecule of H₂O", "lengths_Å": {"H73–O82": 0.96}, "stiff_vibrations_per_cm": [1642, 3810, 3914], "bonded_neighbours_Å": {"H73": "O82 0.96", "O82": "H73 0.96, H84 0.96"}, "loewdin_charges_e": {"H73": 0.43, "O82": -0.73, "mean of all atoms": 0.04}, "homo_lumo_gap_eV": {"r²SCAN+rVV10": 7.22, "HSE06-D3(BJ)": 7.97}}]}, "structures": {"about": "Positions in Å of the reacting groups and the atoms that hold them, with the vacuum along +z. The minima and saddles are r²SCAN+rVV10's. The slab is periodic in its plane, so two bonded atoms may be printed a cell apart.", "the surface before the step": "Si41 4.15 6.72 13.72; Si48 1.44 4.00 13.72; Si49 3.23 4.93 14.94; Si52 4.93 3.23 14.94; H73 2.85 5.31 16.34", "the surface after the step": "Si41 4.15 6.72 13.73; Si48 1.44 4.01 13.72; Si49 3.22 4.94 14.95; Si52 4.93 3.22 14.94; O81 2.83 5.48 16.47; H83 2.41 4.85 17.06"}, "run_times": ["search for the step's paths with the learned potential PET-MAD and D3(BJ), 2 runs (84 atoms): 1,203 to 5,778 s each on 16 vCPUs (AMD EPYC).", "starts for a second search with the learned potential PET-MAD and D3(BJ), 2 runs (84 atoms): 220 to 279 s each on 8 vCPUs (AMD EPYC).", "searches for saddles and their ends with a learned potential, and not DFT, 2 runs (84 atoms): 148 to 304 s each on one shared H100.", "search for the lowest product with the learned potential PET-MAD and D3(BJ) (84 atoms): 168 s on 16 vCPUs (AMD EPYC).", "r²SCAN+rVV10 relaxation, with the learned potential PET-MAD choosing the steps, 9 runs (80 to 84 atoms): 29 to 119 s each on 16 vCPUs (AMD EPYC, Intel Xeon).", "r²SCAN+rVV10 single point, with a search for lower electronic states, 12 runs (80 to 84 atoms): 53 to 147 s each on 16 vCPUs (AMD EPYC, Intel Xeon).", "r²SCAN+rVV10 relaxation of a molecule in the DFT code, with the learned potential PET-MAD choosing the steps, 2 runs (3 to 4 atoms): 29 to 34 s each on 8 vCPUs (AMD EPYC, Intel Xeon).", "r²SCAN+rVV10 single point of a molecule in the DFT code, with a search for lower electronic states, 2 runs (3 to 4 atoms): 22 to 27 s each on 8 vCPUs (AMD EPYC).", "first guesses at the step's saddles with the learned potential PET-MAD and D3(BJ) (84 atoms): 193 s on 16 vCPUs (Intel Xeon).", "relaxations with a learned potential, and not DFT (81 atoms): 34 s on one shared H100.", "checks of the proposed structures with the learned potential PET-MAD and D3(BJ) (84 atoms): 14 s on 8 vCPUs (AMD EPYC).", "rev-vdW-DF2 single point of a molecule in the DFT code, with a search for lower electronic states, 2 runs (3 to 4 atoms): 14 to 18 s each on 8 vCPUs (AMD EPYC).", "RPBE single point of a molecule in the DFT code, with a search for lower electronic states, 2 runs (3 to 4 atoms): 11 to 12 s each on 8 vCPUs (AMD EPYC).", "HSE06-D3(BJ) single point of a molecule in the DFT code, with a search for lower electronic states, 2 runs (3 to 4 atoms): 19 to 21 s each on 8 vCPUs (AMD EPYC).", "ωB97M-V single point of a molecule in the DFT code, with a search for lower electronic states, 2 runs (3 to 4 atoms): 57 to 61 s each on 8 vCPUs (AMD EPYC).", "rev-vdW-DF2 single point, with a search for lower electronic states, 2 runs (80 to 81 atoms): 31 to 48 s each on 16 vCPUs (AMD EPYC).", "RPBE single point, with a search for lower electronic states, 2 runs (80 to 81 atoms): 22 to 40 s each on 16 vCPUs (AMD EPYC, Intel Xeon).", "HSE06-D3(BJ) single point, with a search for lower electronic states (80 atoms): 14 s on one H200.", "ωB97M-V single point, with a search for lower electronic states, 2 runs (80 to 81 atoms): 37 to 39 s each on one H200.", "HSE06-D3(BJ) single point, with a search for lower electronic states (81 atoms): 16 s on one H100.", "r²SCAN+rVV10 force constants by finite differences in the DFT code, 5 runs (80 to 84 atoms): 291 to 721 s each on 16 vCPUs (AMD EPYC).", "r²SCAN+rVV10 force constants by finite differences in the DFT code, 2 runs (3 to 4 atoms): 70 to 80 s each on 8 vCPUs (AMD EPYC).", "r²SCAN+rVV10 search for saddles and their ends in the DFT code, with the learned potential PET-MAD choosing the steps (84 atoms): 1,230 s on 16 vCPUs (AMD EPYC).", "rev-vdW-DF2 single points on 3 structures in the DFT code, with a search for lower electronic states (84 atoms): 193 s on 16 vCPUs (AMD EPYC).", "RPBE single points on 3 structures in the DFT code, with a search for lower electronic states (84 atoms): 170 s on 16 vCPUs (AMD EPYC).", "HSE06-D3(BJ) single points on 3 structures in the DFT code, with a search for lower electronic states (84 atoms): 85 s on one H200.", "ωB97M-V single points on 3 structures in the DFT code, with a search for lower electronic states (84 atoms): 151 s on one H200.", "single points of a molecule or a capped cluster in HSE06-D3(BJ), ωB97M-V, r²SCAN+rVV10, in a triple-zeta basis, in the DFT code, 4 runs (4 to 27 atoms): 7 to 63 s each on 8 vCPUs (AMD EPYC).", "CCSD(T) of a molecule or a capped cluster in a triple-zeta basis, with MP2 in a quadruple-zeta one, in the DFT code, 3 runs (23 to 27 atoms): 93 to 501 s each on 32 vCPUs (AMD EPYC).", "CCSD(T) of a molecule or a capped cluster in a triple-zeta basis, with MP2 in a quadruple-zeta one, in the DFT code (4 atoms): 7 s on 8 vCPUs (AMD EPYC).", "search for open lines to the bond with the learned potential PET-MAD and D3(BJ) (84 atoms): 617 s on 16 vCPUs (Intel Xeon).", "r²SCAN+rVV10 search for a direct attack in the DFT code, with the learned potential PET-MAD choosing the steps (84 atoms): 513 s on 16 vCPUs (Intel Xeon)."]}